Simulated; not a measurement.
{"material": "A free film of tetragonal (P4₂/nmc) Hf0.5Zr0.5O2 with (101) faces, 5 layers of cations thick, at -1.5% biaxial strain, bare", "series": ["A free film of tetragonal (P4₂/nmc) Hf0.5Zr0.5O2 with (101) faces, 5 layers of cations thick, bare. What changes is the strain.", "A free film of a compound in the phase tetragonal (P4₂/nmc) with (101) faces, 5 layers of cations thick, at -1.5% biaxial strain, bare. What changes is the compound.", "A free film of Hf0.5Zr0.5O2 with faces that come from the fluorite cube's {111}, 5 layers of cations thick, at -1.5% biaxial strain, bare. What changes is the phase and its face."], "method": "Plane-wave PAW DFT in VASP 6.6.1, with static nuclei and a 600 eV cutoff, on a neutral periodic film of Zr10Hf10O40 with 14 Å of vacuum and a dipole correction. It was cut from the crystal's r²SCAN+rVV10 structure (indexed on a cell of 3.580, 3.580 and 5.181 Å at 90.0°, 90.0° and 90.0°), with a face of 7.052 × 7.135 Å at 60.4°. Hf and Zr fill alternate planes, which cross the film. Energies are on a 1×2 k-mesh that is shifted off Γ. Levels are on a 2×2 one with Γ, which can miss a band's edge, and so are HSE06's energies, as differences from r²SCAN+rVV10's. One-shot HSE06 is HSE06's energy and levels on r²SCAN+rVV10's orbitals, without self-consistency. There is no vibrational energy, substrate or electrode. The learned potential PET-MAD, with an electrostatic term of ours, relaxed 507 arrangements of a face on 1 cut between the layers of cations, with the inside held, and then 10 whole films. It also relaxed 8 starts made from the forms that like films take at another thickness or strain, in a smaller cell or in a like compound, or from its own with Hf and Zr exchanged. With steps from PET-MAD, r²SCAN+rVV10 relaxed 1 structure. No larger cell was searched, and no other phase unless this film or a like one fell into it. Every atom was free, with no symmetry. The other functionals' values are single points on that structure and on its crystal's. By our own marks, a film keeps its phase if at most a twentieth of its middle layers' bonds break, as few are new, and as vectors they lie within 0.3 Å of the crystal's on average, and keep 40% of the differences between their lengths. A bond that moves by over 1.2 Å counts as broken.", "known_errors": ["r²SCAN+rVV10's bare surface energies, as means over Wulff shapes, against 17 measured on oxides, nearly all by calorimetry on powders: 28% off on average (our mark is 25%), and 7 are too large in size; the changes between them are 79% off (mark 50%), and 37 of 49 go the right way. This missed our marks. The measurements disagree too: monoclinic ZrO2 has 3.45 J/m² by its heat of solution (Radha et al., 2009), and 1.93 by that of adsorbing water (Drazin and Castro, 2015).", "r²SCAN+rVV10's shifts of the outer atoms, against 18 from diffraction on TiO2, Al2O3, MgO and ZnO: 64% off on average (our mark is 40%), and 12 are too large in size; 16 of 18 have the right sign. This missed our marks.", "The crystals' ionisation energies in HSE06, one-shot or self-consistent, against 9 from photoemission on oxides and GaN: 7% off on average (our mark is 10%), and 3 are too large in size; the changes between them are 71% off (mark 50%), and 24 of 27 go the right way. This missed our marks.", "A search with twice the effort, from another seed, found a lower form, by over 0.02 J/m², in 0 of 40 bare films that keep their phase. The largest gain was 0.00 J/m², or 0% of their mean surface energy.", "The records give the forms so found, but a film with no such start may have missed as much.", "In PBEsol, Quantum ESPRESSO's energies for each area differ from VASP's by 1.1% on average, in 82 of our bare films.", "On average over the 306 of our bare Hf0.5Zr0.5O2 films that had both, one-shot HSE06 differs from self-consistent HSE06 by 0.2% in the energy for each area, +0.05 eV (+0.6%) in the ionisation energy and +0.13 eV (+2.4%) in the gap."], "thickness_at_the_crystal's_density_nm": 1.51, "r²SCAN+rVV10_phase": "Of the 64 bonds that its middle has as cut, it has broken 0, and it has made 0 new. As vectors they lie 0.08 Å from the crystal's, and have 75% of the differences between their lengths. The coordination there is 7.1. So it keeps its phase.", "energies": {"about": "The film's energy over that of its crystal under the same strain, for the area of its two faces, so it's their mean.", "surface_energy_J_per_m2": {"r²SCAN+rVV10": 1.4, "r²SCAN": 1.179, "PBEsol": 1.108, "LDA": 1.303, "one-shot HSE06": 1.076, "spread_as_percent_of_the_main_value": 23}, "the_compound's_usual_phase": "monoclinic (P2₁/c)", "the_film's_energy_over_that_phase's_crystal_meV_per_cation": {"r²SCAN+rVV10": 485.7, "r²SCAN": 445.2, "PBEsol": 415.4, "LDA": 442.2, "one-shot HSE06": 425.5}, "its_own_crystal's_part_of_that_meV_per_cation": {"r²SCAN+rVV10": 103.4, "r²SCAN": 123.2, "PBEsol": 113.0, "LDA": 86.5, "one-shot HSE06": 131.7}}, "r²SCAN+rVV10_stress": {"about": "The film's stress beyond its crystal's, as the mean of its two faces. It's positive where a face would shrink, and x is along the cell's first axis.", "surface_stress_N_per_m": {"xx": 4.85, "yy": 4.14, "xy": -0.03}, "the_crystal's_own_GPa": {"xx": -3.31, "yy": -1.5, "xy": 0.0}}, "r²SCAN+rVV10_polarisation": {"the_crystal's_bound_charge_by_formal_charges": "0.17 e on each face of the cell (6 μC/cm²), positive on the top"}, "levels_eV": {"the_top's_vacuum_over_the_bottom's": {"r²SCAN+rVV10": -0.06, "r²SCAN": -0.07, "PBEsol": -0.06, "LDA": -0.05}, "about_the_edges": "Against the vacuum beside each face. The film's own edges are its last filled and first empty levels, wherever in the film they lie. The crystal's edges are those of the bulk, placed by the mean potential at the middle layers' cations, so they leave out surface states and confinement.", "the_film's_own_edges": {"r²SCAN+rVV10": {"top": {"ionisation_energy": 7.24, "electron_affinity": 2.81}, "bottom": {"ionisation_energy": 7.3, "electron_affinity": 2.87}, "gap": 4.43}, "one-shot HSE06": {"top": {"ionisation_energy": 7.98, "electron_affinity": 2.3}, "bottom": {"ionisation_energy": 8.05, "electron_affinity": 2.36}, "gap": 5.68}}, "the_crystal's_edges": {"r²SCAN+rVV10": {"top": {"ionisation_energy": 7.68, "electron_affinity": 2.88}, "bottom": {"ionisation_energy": 7.75, "electron_affinity": 2.94}, "gap": 4.8}, "one-shot HSE06": {"top": {"ionisation_energy": 8.38, "electron_affinity": 2.37}, "bottom": {"ionisation_energy": 8.45, "electron_affinity": 2.43}, "gap": 6.01}}}, "r²SCAN+rVV10_structure": {"about": "Coordinations are Hoppe's effective ones, with their weighted bond lengths. An anion's charge is Bader's, with its hydrogens'. A face's anions are those down to 1.2 Å under its outer layer of cations.", "space_group_within_0.05_A": "Pm", "its_cut_leaves_two_like_faces": true, "the_crystal": {"coordination": 6.6, "bond_A": 2.141, "bader_charge_e": 2.68, "anions": ["8 O on 4 cations at 2.22 Å, -1.34 e"]}, "layers_of_cations_from_the_top": {"coordination": [6.4, 7.2, 7.1, 7.2, 6.4], "bond_A": [2.163, 2.157, 2.156, 2.156, 2.163], "bader_charge_e": [2.67, 2.69, 2.69, 2.69, 2.67]}, "spacings_between_them_A": [2.934, 2.99, 2.989, 2.939], "their_changes_from_the_crystal's_percent": [-3.1, -1.2, -1.2, -2.9], "each_face's_anions_and_any_foreign_ones_inside": {"top": ["4 O on 3 cations at 2.21 Å, -1.34 e", "4 O on 4 cations at 2.19 Å, -1.34 e"], "bottom": ["4 O on 3 cations at 2.20 Å, -1.34 e", "4 O on 4 cations at 2.19 Å, -1.34 e"]}, "cell_A": [[7.052, 0.0, 0.0], [3.526, 6.203, 0.0], [0.0, 0.0, 27.6]], "fractional_positions": {"O": "0.2804 0.9407 0.7465; 0.7804 0.9408 0.7465; 0.7980 0.4052 0.7410; 0.2980 0.4052 0.7410; 0.9431 0.6148 0.6908; 0.4431 0.6149 0.6907; 0.9690 0.0633 0.6833; 0.4690 0.0633 0.6833; 0.6117 0.2776 0.6398; 0.1117 0.2776 0.6398; 0.1361 0.7286 0.6321; 0.6362 0.7286 0.6321; 0.2781 0.9448 0.5856; 0.7780 0.9449 0.5855; 0.3061 0.3888 0.5764; 0.8060 0.3888 0.5764; 0.9460 0.6087 0.5319; 0.4460 0.6087 0.5319; 0.4735 0.0537 0.5227; 0.9736 0.0537 0.5227; 0.6134 0.2739 0.4775; 0.1134 0.2740 0.4775; 0.6436 0.7136 0.4678; 0.1435 0.7135 0.4678; 0.2836 0.9334 0.4234; 0.7836 0.9334 0.4234; 0.8088 0.3827 0.4146; 0.3089 0.3828 0.4146; 0.9504 0.5996 0.3680; 0.4504 0.5996 0.3680; 0.4781 0.0443 0.3602; 0.9781 0.0443 0.3602; 0.1201 0.2600 0.3167; 0.6201 0.2600 0.3167; 0.1437 0.7127 0.3087; 0.6437 0.7127 0.3087; 0.2870 0.9263 0.2591; 0.7870 0.9263 0.2591; 0.8103 0.3795 0.2535; 0.3103 0.3795 0.2535", "Zr": "0.6261 0.2490 0.7162; 0.1261 0.2490 0.7162; 0.9591 0.5828 0.6084; 0.4591 0.5828 0.6084; 0.7947 0.9115 0.4994; 0.2947 0.9115 0.4994; 0.1308 0.2389 0.3918; 0.6308 0.2389 0.3918; 0.4677 0.5646 0.2859; 0.9678 0.5645 0.2859", "Hf": "0.6209 0.7592 0.7130; 0.1209 0.7591 0.7130; 0.9575 0.0860 0.6083; 0.4575 0.0860 0.6083; 0.2937 0.4134 0.5006; 0.7937 0.4134 0.5006; 0.6297 0.7409 0.3916; 0.1297 0.7409 0.3916; 0.4632 0.0739 0.2846; 0.9632 0.0739 0.2846"}}, "run_times": ["a crystal's r²SCAN+rVV10 relaxation in VASP, with steps from PET-MAD, 2 runs (12 atoms): 246 to 255 s each on 16 vCPUs (AMD EPYC).", "a crystal's r²SCAN+rVV10 relaxation in VASP, with steps from PET-MAD (12 atoms): 823 s on 8 vCPUs (AMD EPYC).", "a search of the faces with the learned potential PET-MAD, 2 runs (60 atoms): 258 to 660 s each on 16 vCPUs (AMD EPYC).", "a film's r²SCAN+rVV10 relaxation in VASP, with steps from PET-MAD (60 atoms): 1,336 s on 16 vCPUs (Intel Xeon).", "relaxations with the learned potential PET-MAD, 2 runs (60 atoms): 58 to 105 s each on 8 vCPUs (AMD EPYC, Intel Xeon).", "a film's single points in VASP, in r²SCAN+rVV10, r²SCAN, PBEsol and the LDA, with Bader's charges by critic2 (60 atoms): 949 s on 16 vCPUs (AMD EPYC).", "a film's one-shot HSE06 single point in VASP, after one in r²SCAN+rVV10 (60 atoms): 1,621 s on 16 vCPUs (AMD EPYC).", "a crystal's single points in VASP, in r²SCAN+rVV10, r²SCAN, PBEsol and the LDA, with Bader's charges by critic2, 2 runs (12 atoms): 203 to 261 s each on 8 vCPUs (AMD EPYC).", "a crystal's one-shot HSE06 single point in VASP, after one in r²SCAN+rVV10, 4 runs (12 atoms): 203 to 313 s each on 8 vCPUs (AMD EPYC).", "a crystal's single points in VASP, in r²SCAN+rVV10, r²SCAN, PBEsol and the LDA, with Bader's charges by critic2, 2 runs (12 atoms): 192 to 322 s each on 16 vCPUs (AMD EPYC)."]}